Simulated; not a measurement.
{"film": "amorphous In–Ga–Zn oxide (In:Ga:Zn = 2:1:1)", "defect": "an oxygen vacancy", "method": "Plane-wave PAW DFT in VASP 6.6.1, with the potentials In_d, Ga_d_GW, Zn, O and H, at 450 eV, in a periodic amorphous cell of about 72 metal atoms, made self-consistent at the one k-point (¼, ¼, ¼). Each run begins with a rough one in PBEsol, which in a charged cell gives a BRMIX warning, as it starts from neutral atoms. Every run is a single point at a structure that r²SCAN relaxed in our DFT code, in a cell that a learned potential had quenched. A defect's structure is a minimum from a search about one site. It needn't be the lowest there, nor its charge the stable one. The cell has one defect for about 100 O, and a uniform background cancels any charge. Its O are matched to the perfect film's by the least movement, which also names any vacant site, and a distance from the defect is from the nearest of that site and its H. r²SCAN and LAK are meta-GGAs, and HSE06 is a screened hybrid. A shift is a core electron's binding energy, as XPS sees it, less its element's mean in the perfect cell. An initial-state shift has no hole, and is that of the depth of r²SCAN's 1s level, for the metals too. A shift with the hole comes from the cost in total energy of taking an electron from one atom's O 1s, In 3d, Ga 2p or Zn 2p shell and out of the cell, while the valence electrons relax, without spin, and the atoms and the other core electrons are held. That cost less the 1s level's depth is set against its mean over eight O, or two atoms of that metal, drawn at random from the perfect cell, and the difference is added to the initial-state shift. A defect's cell is aligned with the perfect one on the levels of the half of the atoms that lie furthest from the defect. The atoms described are any hydroxyl's O, the nearest metal to any H on metal and, where electrons are trapped, the nearby metal or pair of metals whose spheres gain most s electrons in r²SCAN. Beside an H, those must also match the metals that hold the electrons in our DFT code. If that leaves no O or no metal, the most changed one is added, which is that within 4 Å whose 1s level the defect moves most, up or down. In, Ga and Zn count as bonded to O within 2.65, 2.35 and 2.5 Å, and to H within 2.45, 2.2 and 2.25, and H to O within 1.3.", "film's_making": "The film is modelled by 8 cubic, periodic and stoichiometric cells of 171 atoms, with no surface and no hydrogen of their own. A learned potential cooled each from a melt, at 10 K/ps from 1,900 to 700 K, at no pressure. r²SCAN relaxed the cells to zero pressure, though a cube keeps a shear stress of about 1 GPa, and aged them: it put a vacancy (neutral, and +2) or a proton at each O, or a hydride beside each metal atom, relaxed, undid that and relaxed again, and kept any form that was over 0.04 eV lower with no O–O or metal–metal bond. A wider search can still find lower ones. A sputtered or ALD film isn't made so, and its structure may differ.", "known_errors": "An initial-state shift can have the wrong sign beside a defect: in our first 450 or so defects, r²SCAN's hole added 0.4 to 1.0 eV at a hydroxyl, and took 0.3 to 1.0 eV from a metal with trapped electrons, 0.2 ± 0.1 from a hydride's metal and 0.1 ± 0.2 from an O beside a vacancy. Beside a charged defect that was alone, with no free carriers, the shifts would be roughly 0.2 eV higher for each positive charge and lower for each negative one, which can be 100% of them, and that isn't added. The few drawn atoms leave the zero of the shifts with a hole unsure by about 0.04 eV, or 8% of a shift of 0.5 eV. In five defects' cells, a cutoff of 600 eV or four k-points moved r²SCAN's shifts by at most 0.01 eV, or 2% of their mean size. Between gases, such shifts were within about 5% of those of PySCF with all electrons, though each metal had only two or three gases. No larger cell was tried, and no second code has repeated a film.", "lab_check": "Against hydroxyls' measured O 1s shifts in eight crystalline hydroxides and oxyhydroxides, r²SCAN's were 14% (0.16 eV) off on average, mostly too small, which passes our bar of 25%. LAK's and HSE06's were 12% off. In amorphous InGaZnO₄, ZnGa₂O₄ and ZnAl₂O₄, seven separations of O 1s from a metal's line, less the same in that metal's own oxide, were 92% (0.23 eV) off in r²SCAN, which misses that bar, though the sources themselves scatter by 0.1 to 0.3 eV. The shifts of metal–metal bonds in GaSe and InSe had the right sign and were 33% too small, but are too few for a test. No shift at a vacancy or a hydride was checked.", "series": "XPS shifts: oxygen vacancies in amorphous In–Ga–Zn oxide (In:Ga:Zn = 2:1:1)", "cell": {"name": "cell 4, site 159", "atoms_with_no_defect": "In36 Ga18 Zn18 O99", "side_Å": 13.0, "film's_density_g/cm³": 6.1}, "charge": "0", "metals_about_the_vacant_site_in_the_perfect_film": "In4", "atoms_within_4_Å_of_the_defect_or_described_below,_by_their_numbers_in_this_cell,_xyz_in_Å": "the vacant site: 0.00 0.00 0.00; In 17: 1.00 -1.43 0.74; In 13: -1.85 -0.84 0.95; O 138: 2.22 0.33 0.90; In 4: 0.88 -0.53 -2.35; In 20: 1.12 1.91 1.48; O 153: 0.78 -2.38 -1.21; O 140: -0.20 2.82 0.21; O 126: -1.24 -0.65 -2.58; Zn 65: -2.53 0.70 -1.75; O 141: -3.32 0.25 -0.10; O 148: 0.17 -2.05 2.63; O 142: 1.24 1.54 -2.73; O 84: -2.41 -2.44 -0.45; O 87: 0.46 1.00 3.31; Zn 55: -0.04 3.07 -1.68; O 83: 3.04 -0.29 -1.88; O 104: -2.61 0.63 2.53; In 24: -1.21 -2.90 -2.16; O 93: 2.83 -2.19 1.45; O 89: -1.85 2.42 -2.40", "about_this_form": ["In r²SCAN this form's highest filled level lies 0.3 to 0.7 eV under the conduction edge. "], "atoms": [{"line": "O 1s of atom 87", "is": "the most changed O within 4 Å", "neighbours_(and_how_many_O_each_metal_has)": "In at 2.08 Å (6 O), In at 2.15 Å (4 O), In at 2.15 Å (5 O), In at 2.57 Å (5 O)", "from_the_defect_Å": 3.49, "in_the_perfect_film": "In at 2.07 Å (6 O), In at 2.11 Å (5 O), In at 2.12 Å (5 O)", "moved_from_there_Å": 0.28, "initial-state_shift_in_r²SCAN_eV": 0.17, "of_which_the_change_from_the_perfect_film_eV": 0.43, "shift_with_the_hole_eV": {"r²SCAN": -0.04, "LAK": -0.04, "HSE06": -0.01}}, {"line": "In 3d of atom 13", "is": "a metal with a share of the trapped electrons", "neighbours": "O at 2.11, 2.20, 2.28 and 2.28 Å; nearest metal In at 2.91 Å", "from_the_defect_Å": 2.24, "in_the_perfect_film": "O at 2.11, 2.18, 2.19, 2.22, 2.25 and 2.44 Å; nearest metal Zn at 3.19 Å", "moved_from_there_Å": 0.1, "s_electrons_gained_in_r²SCAN": 0.14, "initial-state_shift_in_r²SCAN_eV": 0.1, "of_which_the_change_from_the_perfect_film_eV": 0.01, "shift_with_the_hole_eV": {"r²SCAN": -0.6, "LAK": -0.64, "HSE06": -0.68}}, {"line": "In 3d of atom 17", "is": "a metal with a share of the trapped electrons", "neighbours": "O at 2.10, 2.15, 2.15 and 2.18 Å; nearest metal In at 2.91 Å", "from_the_defect_Å": 1.9, "in_the_perfect_film": "O at 2.10, 2.11, 2.11, 2.16 and 2.21 Å; nearest metal Zn at 3.07 Å", "moved_from_there_Å": 0.41, "s_electrons_gained_in_r²SCAN": 0.07, "initial-state_shift_in_r²SCAN_eV": 0.11, "of_which_the_change_from_the_perfect_film_eV": -0.04, "shift_with_the_hole_eV": {"r²SCAN": -0.41, "LAK": -0.47, "HSE06": -0.48}}], "other_atoms_within_4_Å": {"columns": "the atom (and its neighbours), its distance from the defect in Å, its initial-state shift in r²SCAN, and the change in that from the perfect film, in eV", "rows": ["O 138 (In2Zn, was In3Zn) 2.42 -0.35 -0.10", "In 4 (5 O, was 6 O) 2.56 0.07 0.25", "In 20 (4 O, was 5 O) 2.66 0.07 0.18", "O 153 (In4) 2.78 0.37 0.04", "O 140 (InGaZn) 2.83 -0.12 0.32", "O 126 (In2Zn2) 2.94 -0.03 0.19", "Zn 65 (4 O) 3.15 0.23 0.15", "O 141 (In2Zn) 3.33 -0.48 0.07", "O 148 (In2Ga, was In3Ga) 3.34 0.04 -0.23", "O 142 (In2GaZn) 3.37 0.33 0.13", "O 84 (In2Zn2) 3.46 -0.11 -0.19", "Zn 55 (5 O, was 4 O) 3.50 -0.11 0.12", "O 83 (In2Ga) 3.59 -0.04 0.15", "O 104 (In4) 3.69 -0.01 -0.15", "In 24 (6 O) 3.81 -0.02 -0.02", "O 93 (InGaZn) 3.86 -0.52 -0.40", "O 89 (InGaZn2) 3.88 0.37 0.07"]}, "initial-state_shifts_in_r²SCAN_of_the_cell's_98_O": {"mean_change_from_the_perfect_film_of_the_13_within_4_Å_eV": 0.02, "greatest_eV": {"here": 0.87, "at_the_same_sites_in_the_perfect_film": 0.82}, "number_over_+0.8_eV": {"here": 1, "at_the_same_sites_in_the_perfect_film": 1}}, "mean_seconds_for_one_hole_on_16_vCPUs,_with_the_last_two_starting_from_r²SCAN's_orbitals": {"the start in PBEsol": 227, "r²SCAN": 396, "LAK": 580, "HSE06": 2194}, "run_times": ["r²SCAN ground state, with core levels and field gradients, in VASP, 2 runs (170 to 171 atoms): 723 to 772 s each on 16 vCPUs (AMD EPYC).", "single points with a core hole in r²SCAN, then LAK, then HSE06, in VASP, 3 runs (170 atoms): 2,653 to 4,621 s each on 16 vCPUs (AMD EPYC).", "LAK ground state, with core levels and field gradients, in VASP (170 atoms): 1,054 s on 16 vCPUs (AMD EPYC).", "HSE06 ground state, with core levels and field gradients, in VASP (170 atoms): 3,963 s on 16 vCPUs (AMD EPYC)."]}